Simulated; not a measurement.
{"formula": "RhIr2InB", "space_group": "P4/mmm", "property": "Bader charges", "method": {"name": "r²SCAN, with Bader's analysis of the density", "program": "our DFT code", "known_error": "In our tests on over 100 crystals, our DFT code's and VASP's mean charges of an element differed by 0.01 e in the median, and by about 0.3 e at most, in perchlorates, where our DFT code's match a calculation with all the electrons."}, "notes": ["A Bader charge is not an oxidation state: in a salt it's usually smaller, and in an alloy it also counts how the atoms share the space.", "Our own script averages the atoms' charges, and gives any maximum of the density on a bond between two like atoms of a non-metal or metalloid to those atoms.", "Electrons between the atoms, as in an electride, count as an atom's unless the density has a maximum there.", "The values leave out spin–orbit coupling."], "structure": {"cell": {"a": 4.124, "c": 4.139}, "sites": [["Rh", "1a", 0, 0, 0], ["Ir", "2e", 0, 0.5, 0.5], ["In", "1c", 0.5, 0.5, 0], ["B", "1b", 0, 0, 0.5]], "relaxed_in": "r²SCAN", "starting_structure": "a calculated one from the Alexandria database"}, "values": {"mean_charges_e": {"Rh": -0.17, "Ir": -0.47, "In": 1.03, "B": 0.07}, "mean_basin_volumes_Å3": {"Rh": 15.3, "Ir": 17.7, "In": 14.2, "B": 5.6}}, "ground_state": {"method": "r²SCAN", "program": "our DFT code", "energy_above_hull_meV_per_atom": 78, "magnetic_order": "none"}, "run_times": {"this_property": ["Our DFT code, r²SCAN single point with Bader charges (5 atoms, 1,152 k-points): 30 s on 4 vCPUs (Intel Xeon)."]}}